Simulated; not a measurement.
{"material": "amorphous SiO₂/largely crystalline HfO₂ with an oxide layer of 50% Ge and 50% Lu", "family": "dipole layers between amorphous silica and largely crystalline hafnia", "design": {"dopant": "Ge", "codopant": "Lu", "share": 50}, "added_cations_1e14_per_cm2": {"Ge": 3.63, "Lu": 3.63}, "method": "Learned potentials made this structure. NEP89 quenched the two films, and PET-MAD relaxed them, and then, with every mass set to 25 u, melted the middle of the stack at 5000 K, held it at 3200 K for 4.5 ps, cooled it to 1400 K in 9 ps and then to 100 K, and relaxed it. r²SCAN at 500 eV (PAW, Γ point, dipole correction) then relaxed it for up to 12 steps, towards 0.12 eV/Å. Atoms tagged 0 stayed where the potentials put them, and those tagged 2 moved as one body. The undoped stacks' and crystalline oxides' values were calculated beforehand in the DFT code, with the same PAW files. A threshold shift is the vacuum step of a blank, which is the same stack with a layer of HfO₂, less this stack's.", "check_against_measurements": "This method missed its check: for six elements, differences between mean shifts were 0.32 V off, where 0.25 was allowed and predicting no change gives 0.44. That supports a large change's direction, and not its size. The other quantities are unchecked. No measured shift was compared for Ge. No measured shift was compared for Lu.", "limits": "There is no silicon channel, gate metal or fixed charge, and the layer was put at the interface by hand. The potentials have no explicit long-range electrostatics. PET-MAD's energies favour large dipoles more than r²SCAN's do, so it probably exaggerates differences between layers. The slab's free faces can set its gap. The melt's height is fixed by an assumed volume for each oxide, which the added thickness mostly repeats.", "note": "This is one small glass. Its step scatters from glass to glass by 0.6 to 1.2 V, depending on the layer, so only the mean of many is a prediction. A state's shares are as the DFT code divides it among the atoms, and another division would give other shares.", "zero_of_the_shifts": "The blank only adds HfO₂ to HfO₂, which should shift nothing, yet its vacuum step lies 0.26 ± 0.05 V from that of the stack with no layer, for an unknown cause. So the zero of these shifts is unsure by about that much, and those from the blank were mostly more negative than the measured ones. This layer's mean shift is negative from the blank and positive from the stack with no layer, so the calculation doesn't show which way it moves a threshold.", "threshold_shift_of_all_cells_V": {"mean": -0.124, "standard_error": 0.075, "cells": 124, "mean_from_the_stack_with_no_layer": 0.142}, "r2SCAN": {"vacuum_step_hafnia_less_silica_eV": -1.927, "slab_gap_eV": 3.99, "highest_filled_state_shares": {"O": 0.91, "Si": 0.01, "Hf": 0.02, "Lu": 0.05, "Ge": 0.0}, "lowest_empty_state_shares": {"O": 0.55, "Si": 0.0, "Hf": 0.27, "Lu": 0.01, "Ge": 0.16}, "threshold_shift_V": 0.929, "largest_force_left_eV_per_angstrom": 0.221, "dopants": {"Ge": {"effective_coordination_number": 4.38, "oxygen_bond_angstrom": 1.794, "share_of_its_oxygens_on_Si": 0.35, "share_of_its_oxygens_on_Hf": 0.53}, "Lu": {"effective_coordination_number": 5.07, "oxygen_bond_angstrom": 2.197, "share_of_its_oxygens_on_Si": 0.39, "share_of_its_oxygens_on_Hf": 0.5}}, "Si_O_Si_bridges": 41, "oxygens_on_one_Si": 14, "O_O_bonds": 0}, "structure_from_the_learned_potentials": {"cell_angstrom": [10.5, 10.5, 29.0], "elements": "O O Si Si Si Si O Si O O O Si O O O O O O O O Si Si Si Si O O O O O O O Si O O O O O O Si O Si O O O Si Si Si Si O O Si Si Si O O O Si O O O O O O Si Si Si O O O O O O Hf O O O Hf O Hf O O Hf Hf O Hf O O O O Hf O Hf Hf O O O O O O O O O O O O O O O O Hf O O Hf Hf O Hf O O O O Hf Hf Hf O Hf Hf Hf Hf O O O O O O Hf O O O O Hf Hf O O Hf Lu O Ge O Ge Ge Ge O O O Lu O O O O Lu O O Lu O O O", "tags": "0100001111100111010100100100001000100110110110111110111110110001001100001121112222212221222111221122212121111112122221121212122112112221121121211111111111111111111111", "positions_angstrom": [[1.488, 1.186, 6.921], [3.248, 1.285, 9.822], [5.208, 3.607, 6.265], [2.001, 6.512, 8.486], [0.108, 1.765, 7.615], [2.524, 10.424, 6.695], [9.945, 4.641, 12.058], [7.943, 1.58, 13.386], [2.362, 3.58, 10.307], [5.702, 1.221, 10.7], [7.45, 2.401, 12.087], [10.142, 4.735, 7.915], [2.964, 9.984, 8.214], [9.717, 9.577, 10.275], [7.19, 9.536, 10.86], [1.37, 8.554, 11.428], [0.076, 7.246, 5.121], [9.721, 8.326, 12.682], [6.92, 10.474, 6.133], [8.688, 5.964, 14.186], [5.449, 0.636, 6.467], [6.545, 5.991, 6.406], [3.419, 4.514, 11.075], [3.738, 6.014, 6.13], [5.057, 3.62, 7.881], [6.657, 3.634, 9.826], [7.717, 6.801, 5.65], [5.443, 2.107, 5.788], [2.614, 6.814, 5.297], [1.752, 9.341, 5.763], [2.6, 7.258, 9.771], [5.653, 4.68, 8.944], [9.348, 0.839, 7.106], [1.266, 7.563, 7.49], [6.104, 6.238, 13.846], [9.539, 5.99, 7.094], [3.376, 6.123, 7.715], [3.416, 7.844, 12.693], [9.252, 5.524, 10.88], [9.103, 8.836, 6.236], [5.722, 10.145, 11.148], [0.592, 1.837, 9.19], [10.342, 3.314, 7.135], [8.105, 1.251, 9.767], [6.992, 2.217, 10.532], [9.23, 7.217, 6.05], [1.87, 2.038, 10.217], [7.56, 6.67, 13.244], [4.535, 5.141, 10.018], [9.244, 4.734, 9.395], [1.661, 1.305, 13.242], [4.172, 0.146, 9.092], [2.521, 7.419, 11.389], [7.883, 6.182, 11.674], [10.065, 6.909, 10.492], [2.276, 0.427, 16.234], [10.296, 8.358, 11.171], [7.96, 9.428, 8.33], [1.324, 1.645, 11.699], [5.308, 9.892, 12.652], [6.523, 4.466, 5.839], [3.907, 4.44, 5.702], [3.986, 0.092, 5.947], [8.266, 10.108, 9.789], [1.427, 7.761, 5.873], [8.323, 10.082, 6.904], [4.133, 4.042, 12.413], [2.517, 5.789, 11.718], [5.176, 6.732, 5.94], [1.083, 5.178, 8.526], [6.45, 5.825, 8.057], [5.37, 0.556, 8.087], [7.624, 1.577, 19.765], [4.972, 8.961, 15.045], [7.563, 4.249, 22.056], [4.675, 8.048, 17.747], [6.118, 9.476, 18.321], [6.669, 3.688, 16.65], [7.564, 8.03, 23.435], [0.568, 6.783, 21.854], [4.063, 4.255, 22.066], [5.814, 5.366, 22.34], [4.061, 8.033, 23.441], [1.172, 5.599, 14.632], [5.814, 0.121, 22.348], [0.563, 4.254, 22.066], [9.313, 1.484, 23.828], [2.593, 8.079, 19.363], [2.312, 1.489, 23.836], [4.063, 2.785, 23.459], [5.813, 1.486, 23.826], [2.447, 9.363, 17.828], [7.59, 6.947, 19.713], [7.466, 3.399, 19.198], [2.313, 9.181, 23.872], [2.313, 3.933, 23.879], [7.45, 8.319, 13.651], [8.528, 2.73, 14.38], [9.31, 3.929, 23.877], [0.566, 9.508, 22.056], [4.056, 1.536, 21.873], [6.886, 6.235, 17.908], [2.312, 6.739, 23.819], [0.661, 5.89, 17.892], [7.562, 1.531, 21.87], [5.871, 5.589, 20.207], [7.494, 0.775, 17.923], [9.551, 9.386, 15.406], [0.662, 10.153, 18.392], [8.407, 2.77, 16.402], [5.88, 8.205, 19.956], [4.051, 6.784, 21.855], [1.292, 2.101, 16.328], [0.565, 8.031, 23.44], [5.815, 9.177, 23.867], [2.313, 0.127, 22.353], [7.563, 9.504, 22.049], [2.099, 8.155, 16.27], [9.3, 0.58, 20.188], [4.061, 9.508, 22.056], [6.026, 4.453, 18.358], [0.563, 2.784, 23.46], [3.972, 1.289, 19.696], [9.314, 6.734, 23.808], [0.608, 1.311, 19.657], [9.313, 5.365, 22.34], [2.313, 5.371, 22.344], [4.244, 7.08, 19.565], [8.169, 8.659, 18.98], [5.816, 3.931, 23.878], [4.48, 3.142, 19.054], [2.317, 0.354, 20.299], [5.811, 6.737, 23.806], [0.565, 1.536, 21.873], [7.563, 2.782, 23.456], [2.302, 3.936, 16.84], [5.883, 0.555, 20.14], [9.312, 9.174, 23.866], [10.331, 3.183, 19.236], [2.01, 6.085, 16.324], [9.315, 0.121, 22.349], [9.838, 4.01, 16.12], [7.562, 6.778, 21.852], [10.052, 4.562, 14.097], [9.146, 9.822, 17.376], [4.638, 9.506, 10.141], [6.284, 9.564, 14.075], [4.221, 0.001, 18.223], [0.211, 4.919, 19.266], [2.914, 3.966, 18.537], [9.827, 9.684, 13.773], [1.973, 4.728, 19.914], [6.933, 0.696, 14.362], [3.969, 5.455, 18.258], [5.803, 7.174, 16.109], [1.01, 2.426, 14.306], [3.886, 6.127, 15.565], [9.321, 5.67, 20.098], [9.967, 1.466, 16.913], [2.986, 9.509, 14.383], [0.991, 10.304, 13.631], [3.165, 0.93, 13.578], [4.068, 5.856, 13.5], [7.011, 8.921, 16.667], [9.048, 0.511, 12.908], [2.239, 2.182, 18.585]]}, "structure_after_r2SCAN": {"cell_angstrom": [10.5, 10.5, 29.0], "elements": "O O Si Si Si Si O Si O O O Si O O O O O O O O Si Si Si Si O O O O O O O Si O O O O O O Si O Si O O O Si Si Si Si O O Si Si Si O O O Si O O O O O O Si Si Si O O O O O O Hf O O O Hf O Hf O O Hf Hf O Hf O O O O Hf O Hf Hf O O O O O O O O O O O O O O O O Hf O O Hf Hf O Hf O O O O Hf Hf Hf O Hf Hf Hf Hf O O O O O O Hf O O O O Hf Hf O O Hf Lu O Ge O Ge Ge Ge O O O Lu O O O O Lu O O Lu O O O", "tags": "0100001111100111010100100100001000100110110110111110111110110001001100001121112222212221222111221122212121111112122221121212122112112221121121211111111111111111111111", "positions_angstrom": [[1.488, 1.186, 6.921], [3.282, 1.342, 9.756], [5.208, 3.607, 6.265], [2.001, 6.512, 8.486], [0.108, 1.765, 7.615], [2.524, 10.424, 6.695], [10.111, 4.625, 11.926], [8.177, 1.615, 13.317], [2.355, 3.626, 10.126], [5.784, 1.279, 10.818], [7.632, 2.489, 12.069], [10.142, 4.735, 7.915], [2.964, 9.984, 8.214], [9.77, 9.573, 10.194], [7.231, 9.563, 10.861], [1.464, 8.566, 11.384], [0.076, 7.246, 5.121], [9.832, 8.365, 12.594], [6.92, 10.474, 6.133], [8.86, 5.88, 14.067], [5.449, 0.636, 6.467], [6.545, 5.991, 6.406], [3.389, 4.498, 10.968], [3.738, 6.014, 6.13], [5.057, 3.62, 7.881], [6.666, 3.651, 9.832], [7.717, 6.801, 5.65], [5.443, 2.107, 5.788], [2.614, 6.814, 5.297], [1.752, 9.341, 5.763], [2.671, 7.317, 9.686], [5.653, 4.68, 8.944], [9.348, 0.839, 7.106], [1.266, 7.563, 7.49], [6.275, 6.053, 13.65], [9.539, 5.99, 7.094], [3.376, 6.123, 7.715], [3.638, 7.827, 12.465], [9.374, 5.522, 10.796], [9.103, 8.836, 6.236], [5.79, 10.202, 11.246], [0.576, 1.828, 9.17], [10.342, 3.314, 7.135], [8.13, 1.265, 9.747], [7.061, 2.255, 10.554], [9.23, 7.217, 6.05], [1.89, 2.079, 10.112], [7.727, 6.595, 13.137], [4.546, 5.179, 10.005], [9.25, 4.719, 9.351], [1.88, 1.398, 13.049], [4.172, 0.146, 9.092], [2.604, 7.423, 11.282], [8.031, 6.176, 11.564], [10.202, 6.905, 10.405], [2.728, 0.575, 15.977], [10.388, 8.363, 11.074], [7.96, 9.428, 8.33], [1.328, 1.739, 11.584], [5.524, 9.895, 12.787], [6.523, 4.466, 5.839], [3.907, 4.44, 5.702], [3.986, 0.092, 5.947], [8.292, 10.122, 9.777], [1.427, 7.761, 5.873], [8.323, 10.082, 6.904], [4.062, 3.947, 12.294], [2.536, 5.801, 11.611], [5.176, 6.732, 5.94], [1.083, 5.178, 8.526], [6.45, 5.825, 8.057], [5.37, 0.556, 8.087], [8.164, 1.617, 19.391], [5.079, 8.859, 14.933], [8.103, 4.307, 21.669], [5.105, 8.126, 17.444], [6.586, 9.537, 17.914], [7.053, 3.818, 16.248], [8.104, 8.088, 23.048], [1.108, 6.841, 21.466], [4.604, 4.313, 21.678], [6.354, 5.424, 21.952], [4.602, 8.091, 23.054], [1.395, 5.639, 14.333], [6.354, 0.179, 21.961], [1.104, 4.312, 21.678], [9.853, 1.542, 23.441], [3.108, 8.176, 19.033], [2.853, 1.547, 23.448], [4.603, 2.843, 23.072], [6.354, 1.544, 23.438], [3.024, 9.401, 17.407], [8.07, 7.026, 19.333], [8.116, 3.37, 18.562], [2.854, 9.239, 23.485], [2.854, 3.991, 23.491], [7.537, 8.172, 13.627], [8.903, 2.688, 14.307], [9.85, 3.987, 23.49], [1.106, 9.566, 21.668], [4.596, 1.594, 21.485], [7.337, 6.336, 17.538], [2.852, 6.797, 23.432], [1.041, 6.029, 17.619], [8.102, 1.589, 21.483], [6.48, 5.617, 19.848], [8.02, 0.831, 17.54], [9.857, 9.519, 15.225], [1.258, 10.106, 18.108], [8.77, 2.821, 16.368], [6.378, 8.269, 19.596], [4.592, 6.842, 21.468], [1.766, 2.241, 16.105], [1.106, 8.089, 23.053], [6.356, 9.235, 23.48], [2.854, 0.185, 21.966], [8.104, 9.562, 21.662], [2.413, 8.224, 15.934], [9.814, 0.594, 19.773], [4.602, 9.566, 21.668], [6.547, 4.531, 17.99], [1.103, 2.842, 23.073], [4.498, 1.368, 19.315], [9.855, 6.792, 23.42], [1.135, 1.378, 19.242], [9.854, 5.423, 21.952], [2.853, 5.429, 21.957], [4.715, 7.155, 19.23], [8.567, 8.727, 18.469], [6.357, 3.989, 23.491], [5.04, 3.22, 18.709], [2.853, 0.451, 19.923], [6.352, 6.795, 23.419], [1.105, 1.594, 21.486], [8.104, 2.84, 23.069], [2.709, 4.093, 16.588], [6.428, 0.615, 19.753], [9.852, 9.232, 23.478], [10.914, 3.305, 19.081], [2.234, 6.192, 15.979], [9.855, 0.179, 21.961], [10.21, 4.028, 15.993], [8.102, 6.836, 21.464], [10.27, 4.527, 13.933], [9.806, 9.94, 17.204], [4.643, 9.612, 10.25], [6.612, 9.546, 14.312], [4.771, 0.115, 17.831], [0.73, 5.022, 18.985], [3.466, 4.091, 18.214], [10.111, 9.777, 13.58], [2.556, 4.932, 19.565], [7.195, 0.742, 14.305], [4.578, 5.518, 17.928], [6.042, 7.066, 15.76], [1.311, 2.517, 14.141], [4.118, 6.126, 15.329], [9.798, 5.754, 19.763], [10.572, 1.602, 17.028], [3.414, 9.59, 13.871], [1.265, 10.39, 13.474], [3.417, 1.062, 13.171], [4.23, 5.798, 13.28], [7.218, 9.131, 16.071], [9.248, 0.552, 12.74], [2.796, 2.314, 18.29]]}, "run_times": ["melt and quench of 2 cells with the learned potential PET-MAD, 64 runs (166 atoms): 2,081 to 5,269 s each on 4 vCPUs (AMD EPYC, Intel Xeon).", "r²SCAN relaxation, 128 runs (166 atoms): 111 to 739 s each on 16 vCPUs (AMD EPYC, Intel Xeon).", "HSE06 single point, 4 runs (166 atoms): 415 to 2,049 s each on 16 vCPUs (AMD EPYC, Intel Xeon)."]}